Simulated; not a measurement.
{"formula": "K2PdCl6", "space_group": "Fm-3m", "property": "spin–orbit splittings at the band edges", "method": {"name": "r²SCAN with spin–orbit coupling", "program": "dft", "known_error": "In our tests on 11 semiconductors with no atom heavier than tellurium, r²SCAN's split-off energies were typically 5% under the measured ones (in Carrier and Wei, arXiv:cond-mat/0403409), while its gaps are usually too narrow, and its spin splittings have had only one test against measurement (Sakano et al., arXiv:1205.3005)."}, "notes": ["The bands, and so the gap, were made self-consistent with spin–orbit coupling, with no atom moved.", "The crystal has an inversion, which with time reversal keeps every level twofold, so no band's spins are split.", "The remaining notes are on the crystal's structure and ground state.", "In our tests on compounds of Rh, Ir, Pd, Pt or Au with oxygen or a halogen, the gap in r²SCAN was typically 30 to 50% narrower than HSE06's, which may itself be too wide."], "structure": {"cell": {"a": 9.758}, "sites": [["K", "8c", 0.25, 0.25, 0.25], ["Pd", "4a", 0, 0, 0], ["Cl", "24e", 0.2385, 0, 0]], "relaxed_in": "r²SCAN", "starting_structure": "a measured one from the Crystallography Open Database"}, "values": {"r²SCAN_gap_without_the_coupling_eV": 1.33, "r²SCAN_gap_with_the_coupling_eV": 1.31, "valence_top_at": "Γ", "conduction_bottom_at": "X", "valence_split_off_energy_eV": 0.068, "valence_spin_splitting_meV": 0, "valence_spin_splitting_coefficient_α_eV_Å": 0, "conduction_spin_splitting_meV": 0, "conduction_spin_splitting_coefficient_α_eV_Å": 0}, "ground_state": {"method": "r²SCAN", "program": "dft", "energy_above_hull_meV_per_atom": 0, "magnetic_order": "none"}, "notes_on_the_results": {"notes": ["Without the coupling, the valence edge at Γ is a threefold level. With it, the edge there is fourfold, counting spins, and a twofold level lies 68 meV lower, which is the split-off energy.", "Without the coupling, the conduction edge isn't a threefold level that lies clear of the other bands, so it gets no split-off energy."]}, "run_times": {"this_property": ["r²SCAN+SOC single point with band energies (9 atoms, 4×4×4 k-mesh, with a search for the band edges over many further k-points): 9 s on 16 vCPUs (AMD EPYC)."]}}